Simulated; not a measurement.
{"formula": "Sr2MgUO6", "space_group": "P2_1/c", "property": "electronic permittivity and Born charges", "method": {"name": "HSE06 perturbation theory, with the ions held, on the structure from r²SCAN", "program": "dft", "known_error": "In our tests of HSE06 on 19 crystals without moments, the electronic permittivity was typically 2% from the measured one, and at worst 35% too low, but no tested crystal had Pa or a heavier actinide."}, "notes": ["The indices and the reflectance, at normal incidence, hold well below the gap and above the vibrations, and the polarisability is by Clausius and Mossotti's relation. A single permittivity is a mean over directions, and the single index and the reflectance follow from the mean electronic permittivity. The principal indices are listed lowest first, and the birefringence is their spread.", "Tensors have x along a and y in the plane of a and b, and a Born tensor is that of the atom at its site's listed position, with a row for each direction of the field. An element's sites are numbered in the structure's order.", "The structure's stability wasn't tested in HSE06.", "The values leave out spin–orbit coupling.", "The remaining notes are on the crystal's structure and ground state.", "Where empty 5f levels set the gap, that in r²SCAN can be far narrower than a hybrid functional's, and we haven't tested it against measurement.", "With spin–orbit coupling a gap in r²SCAN is usually too narrow, so it needn't be nearer the real one than the gap without."], "structure": {"cell": {"a": 5.789, "b": 5.823, "c": 10.009, "beta": 125.16}, "sites": [["Sr", "4e", 0.2412, 0.0332, 0.7487], ["Mg", "2a", 0, 0, 0], ["U", "2d", 0.5, 0, 0.5], ["O", "4e", 0.1779, 0.2122, 0.462], ["O", "4e", 0.2468, 0.7167, 0.4592], ["O", "4e", 0.3268, 0.0186, 0.2518]], "relaxed_in": "r²SCAN", "starting_structure": "a calculated one from the Materials Project"}, "values": {"electronic_permittivity": 3.65, "refractive_index": 1.91, "principal_refractive_indices": [1.906, 1.907, 1.922], "birefringence": 0.016, "reflectance_below_the_gap": 0.098, "electronic_polarisability_Å3_per_formula_unit": 15.5, "electronic_permittivity_tensor": [[3.68, 0, 0.02], [0, 3.64, 0], [0.02, 0, 3.64]], "born_charges_e": [{"site": "Sr", "mean": 2.5, "tensor": [[2.55, 0.12, 0.13], [0.15, 2.47, 0.04], [-0.09, 0.13, 2.46]]}, {"site": "Mg", "mean": 2.72, "tensor": [[2.7, 0.2, -0.32], [-0.2, 2.75, 0.03], [0.3, 0.09, 2.72]]}, {"site": "U", "mean": 5.18, "tensor": [[5.24, 0.05, 0.11], [0.07, 5.09, -0.14], [0.05, -0.04, 5.21]]}, {"site": "O1", "mean": -2.15, "tensor": [[-2.72, 0.83, -0.21], [0.84, -2.14, 0.19], [-0.26, 0.15, -1.58]]}, {"site": "O2", "mean": -2.15, "tensor": [[-2.13, -0.85, -0.24], [-0.86, -2.76, -0.35], [-0.28, -0.3, -1.57]]}, {"site": "O3", "mean": -2.15, "tensor": [[-1.67, 0.02, 0.43], [0.09, -1.49, 0.17], [0.45, 0.15, -3.28]]}]}, "ground_state": {"method": "r²SCAN", "program": "dft", "energy_above_hull_meV_per_atom": 9, "magnetic_order": "none"}, "run_times": {"this_property": ["HSE06 single point (20 atoms, 18 k-points): 70 s on 16 vCPUs (AMD EPYC).", "HSE06 DFPT permittivity and Born charges with their ground state (20 atoms, 18 k-points): 8.1 min on 16 vCPUs (AMD EPYC).", "Together these used 2.5 vCPU-hours."]}}